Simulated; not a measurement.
{"material": "AgZn with Co on 5 of 10 Ag sites", "family": "alloyed compounds of solder joints and wire bonds", "design": {"compound": "AgZn", "pad_additive": "Co", "pad_percent": 50, "solder_additive": "none", "solder_percent": 10}, "formula": "AgCoZn2", "started_from": "a measured structure of the plain compound (Wyckoff, Crystal Structures, volume 1, 1963; Crystallography Open Database 9008800)", "space_group_of_that_start": "Pm-3m", "method": "r²SCAN, at 0 K, with the cell and atoms relaxed and without spin–orbit coupling", "check_against_measurements": {"summary": "For plain compounds the change of volume passed its check against diffraction, where differences between two missed by 1.6 percentage points (root mean square, 106 crystals), or 2.1 for those of Fe and Co (19). So did an additive's effect on it in alloys without Fe or Co, missing by 0.8 in 10 series. The heat was compared with calorimetry on 52 crystals, and on 11 additions, whose effects it missed by 3.7 kJ for each mole of atoms, against a bar of 2.5, and the energy above rivals is unchecked.", "properties": {"change of volume": {"bar": "missed, with an error in an additive's effect of 1.01 percentage points in alloys with Fe or Co, the only ones that missed, against a bar of 1 and 1.7 for predicting no change", "least_change_taken_as_resolved": "2.2 percentage points"}, "heat of reaction": {"bar": "missed, with an error in a change of 11 kJ for each mole of atoms, against a bar of 8 and 27 for predicting no change", "least_change_taken_as_resolved": "11.1 kJ/mol of atoms"}}}, "warnings": "The compound is in the lowest of the ordered structures that were tried, which isn't always the one that is known, and it may form only when hot or under pressure. Most measured compounds of Cu, Ni, Fe and Co give out more heat than is calculated, so a positive heat needn't mean that one doesn't form. The rivals are the elements and a list of binary compounds, calculated in the same way, with no solid solutions or ternary compounds. Phonons aren't tested.", "volume_change_on_forming_from_the_solid_elements_percent": -2.94, "heat_of_formation_kJ_per_mole_of_atoms": 1.87, "energy_above_its_rivals_kJ_per_mole_of_atoms": 5.85, "rivals_lowest_mixture_by_shares_of_the_atoms": {"Ag": 0.25, "Co": 0.159, "Co2Zn11": 0.591}, "largest_move_of_an_atom_on_relaxing_angstrom": 0.22, "largest_strain_of_the_cells_shape_percent": 2.3, "passes_the_test_of_stability": false, "test_of_stability": "On relaxing, no atom moves by over 0.6 Å and the cell's shape strains by at most 12%. The crystal also lies at most 5 kJ for each mole of atoms above its rivals, or, if the compound without additives already lies above its own rivals, at most 5 kJ more than that.", "volume_cubic_angstrom_per_atom": 13.776, "density_g_per_cm3": 8.967, "structure_before_relaxing": {"cell_angstrom": [[2.9947, 0.0, 0.0], [0.0, 2.9947, 0.0], [0.0, 0.0, 5.9894]], "symbols": ["Ag", "Zn", "Co", "Zn"], "fractional_positions": [[0.0, 0.0, 0.0], [0.5, 0.5, 0.25], [0.0, 0.0, 0.5], [0.5, 0.5, 0.75]]}, "structure_after_relaxing": {"cell_angstrom": [[2.9857, -0.0, 0.0], [-0.0, 2.9857, 0.0], [0.0, 0.0, 6.1816]], "symbols": ["Ag", "Zn", "Co", "Zn"], "fractional_positions": [[0.0, 0.0, 0.0], [0.5, 0.5, 0.2851], [0.0, 0.0, 0.5], [0.5, 0.5, 0.7149]]}, "additives_sites": "One ordered arrangement, the lowest that the learned potential PET-MAD found on relaxing candidates. It also gave the starting volume.", "moments_from_a_parallel_start_bohr_magnetons": [0.0, -0.03, 1.4, -0.03], "unused_percentage": "Where the design's additive is \"none\", nothing is added, and the percentage beside it has no effect.", "run_times": ["search of arrangements with the learned potential PET-MAD (20 atoms): 109 s on 16 vCPUs (Intel Xeon).", "r²SCAN relaxation of the cell (4 atoms): 317 s on 4 vCPUs (Intel Xeon).", "r²SCAN relaxation of the cell (4 atoms): 122 s on 16 vCPUs (Intel Xeon)."]}